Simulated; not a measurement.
{"formula": "Sr2MgMoO6", "space_group": "I4/m", "property": "Seebeck coefficient against doping and temperature", "of": {"carriers": "electrons"}, "method": {"name": "Boltzmann equation at a constant relaxation time, on HSE06's bands with spin–orbit coupling, as our own script fitted them to its levels and r²SCAN's", "program": "The DFT code and BoltzTraP2 26.3.1", "known_error": "In our only tests with gaps over 1 eV in r²SCAN, on three oxides and TiCoSb, whose gaps reach 2.2 eV, it fell short of all 14 measured coefficients, typically by a third."}, "notes": ["BoltzTraP2 interpolated the bands from 440 k-points that symmetry leaves distinct, and misses further points near the edges by about 1 meV.", "Each mass is that of one parabolic band with as many electrons and the same conductivity or Seebeck coefficient.", "The values without an axis are for grains of all orientations side by side.", "While one sign of carrier conducts, the coefficient depends on how the relaxation time changes with energy, and not on its length. The second set of values has scattering in proportion to the density of states, which in doped crystals missed measurements by more, nearly always falling short, and sometimes had the wrong sign.", "Doping only moves the Fermi level in the static crystal's bands, which is crude at 10²¹ per cm³. Phonon drag and polarons are left out, and whether the crystal can be so doped or so heated isn't calculated.", "The remaining notes are on the crystal's structure and ground state.", "A measured crystal that otherwise matches it is reported with a distortion to a lower symmetry, which the calculated one lacks.", "The gap in r²SCAN is typically 20 to 30% too narrow, by our tests."], "caution": "Some of these results are doubtful; see the notes after them.", "structure": {"cell": {"a": 5.559, "c": 7.959}, "sites": [["Sr", "4d", 0, 0.5, 0.25], ["Mg", "2a", 0, 0, 0], ["Mo", "2b", 0, 0, 0.5], ["O", "4e", 0, 0, 0.259], ["O", "8h", 0.2239, 0.2946, 0]], "relaxed_in": "r²SCAN", "starting_structure": "a measured one from the Crystallography Open Database"}, "values": {"net_doping_per_cm3": [1e+18, 1e+19, 1e+20, 1e+21], "seebeck_coefficient_microvolt_per_K": {"300 K": [-629, -432, -242, -98], "600 K": [-735, -537, -341, -162], "900 K": [-786, -587, -390, -198]}, "seebeck_coefficient_with_scattering_by_density_of_states_microvolt_per_K": {"300 K": [-559, -362, -174, -46], "600 K": [-659, -461, -267, -98], "900 K": [-718, -520, -323, -139]}, "seebeck_coefficient_by_axis_microvolt_per_K": {"a": {"300 K": [-635, -438, -248, -103], "600 K": [-743, -545, -349, -167], "900 K": [-792, -594, -396, -204]}, "c": {"300 K": [-622, -425, -234, -92], "600 K": [-725, -527, -332, -153], "900 K": [-776, -578, -380, -190]}}, "conductivity_over_relaxation_time_1e18_per_ohm_m_s": {"300 K": [0.023, 0.23, 2.2, 20], "600 K": [0.02, 0.2, 2.0, 18], "900 K": [0.017, 0.17, 1.7, 16]}, "conductivity_over_relaxation_time_by_axis_1e18_per_ohm_m_s": {"a": {"300 K": [0.018, 0.18, 1.8, 17], "600 K": [0.017, 0.17, 1.7, 16], "900 K": [0.015, 0.15, 1.5, 14]}, "c": {"300 K": [0.032, 0.32, 3.1, 26], "600 K": [0.026, 0.26, 2.6, 23], "900 K": [0.021, 0.21, 2.1, 19]}}, "fermi_level_above_the_conduction_band_bottom_eV": {"300 K": [-0.12, -0.06, 0.0, 0.11], "600 K": [-0.31, -0.19, -0.07, 0.08], "900 K": [-0.52, -0.34, -0.16, 0.04]}, "conductivity_mass_in_electron_masses": {"300 K": [1.2, 1.2, 1.3, 1.4], "600 K": [1.4, 1.4, 1.4, 1.5], "900 K": [1.7, 1.7, 1.7, 1.8]}, "seebeck_mass_in_electron_masses": {"300 K": [2.9, 2.9, 3.0, 3.5], "600 K": [3.3, 3.3, 3.3, 3.4], "900 K": [3.2, 3.2, 3.2, 3.2]}, "highest_power_factor_over_relaxation_time_1e10_W_per_m_K2_s": {"300 K": 20, "600 K": 48, "900 K": 62}, "doping_at_that_power_factor_per_cm3": {"300 K": 9e+20, "600 K": 1e+21, "900 K": 1e+21}, "seebeck_coefficient_at_that_power_factor_microvolt_per_K": {"300 K": -104, "600 K": -162, "900 K": -198}, "gap_of_these_bands_eV": 3.54}, "ground_state": {"method": "r²SCAN", "program": "dft", "energy_above_hull_meV_per_atom": 0, "magnetic_order": "none"}, "notes_on_the_results": {"notes": ["The bands are r²SCAN's, corrected by a fit to HSE06's own levels at 61 k-points. Near the edges the fit misses a point that is left out of it by about 1 meV, on average.", "The bands have a gap of 3.54 eV, against a gap of 2.56 eV in r²SCAN with spin–orbit coupling.", "Within 0.3 eV of their bottom, the conduction bands have minima at the zone-boundary point k = (0.5, 0.5, 0) (one valley), at the zone-boundary point k = (0.5, 0.5, 0) (one valley), at the zone-boundary point k = (0, 0, 1) (one valley, 0.06 eV higher) and at Γ (one valley, 0.20 eV higher). Here k is in the reciprocal axes of the conventional cell. Valleys with a barrier of under 15 meV between them count as one.", "The highest power factor is sought among the dopings of 10¹⁷ to 10²¹ per cm³ that give the coefficient the carriers' own sign, and leave the Fermi level within 0.5 eV of the gap. At 600 and 900 K it is still rising at one of those limits.", "The remaining notes are on the crystal's structure and ground state.", "The crystal's relaxation began in space group P-1 with 10 atoms in the primitive cell, and ended within 0.03 Å of the higher symmetry of space group I4/m."]}, "run_times": {"this_property": ["r²SCAN+SOC single point with band energies, 4 runs (10 atoms, 4×4×4 k-mesh): from 15 s (bands at 31 k-points) to 35 s (bands at 172 k-points) on 16 vCPUs (AMD EPYC), summing to 93 s.", "Gaussian-process model of a hybrid's correction to the bands, 3 runs: 2 to 4 s each on 4 vCPUs (AMD EPYC), summing to 8 s.", "HSE06+SOC single point with band energies, 2 runs (10 atoms, 60 k-points, light settings): 67 s (bands at 18 k-points) and 75 s (bands at 12 k-points) on 16 vCPUs (AMD EPYC).", "BoltzTraP2, band interpolation and Boltzmann transport (10 atoms, 12 bands, 440 irreducible k-points): 7 s on 4 vCPUs (AMD EPYC).", "BoltzTraP2, band interpolation and search for valleys (10 atoms, 12 bands, 440 irreducible k-points): 3 s on 4 vCPUs (AMD EPYC).", "Together these used 64 vCPU-minutes."]}}